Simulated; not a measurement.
{"formula": "Ag8Au4Bi", "space_group": "Pmm2", "property": "electric field gradients and quadrupole couplings", "method": {"name": "r²SCAN", "program": "dft", "known_error": "These runs use's own PAW data, which differ from the ground state's."}, "notes": ["Spin–orbit coupling is left out, which can move the gradients at and beside Au and Bi. In our tests it moved some heavy elements' by next to nothing, and Bi's in Bi₂Se₃ by over half."], "caution": "Some of these results are doubtful; see the notes after them.", "values": {"sites": {"Ag1": {"Vzz_1e21_V_per_m2": 2.66, "asymmetry": 0.88}, "Ag2": {"Vzz_1e21_V_per_m2": 1.96, "asymmetry": 0.82}, "Ag3": {"Vzz_1e21_V_per_m2": -2.05, "asymmetry": 0.94}, "Ag4": {"Vzz_1e21_V_per_m2": -4.82, "asymmetry": 0.55}, "Ag5": {"Vzz_1e21_V_per_m2": null}, "Ag6": {"Vzz_1e21_V_per_m2": -4.12, "asymmetry": 0.81}, "Ag7": {"Vzz_1e21_V_per_m2": 2.07, "asymmetry": 0.52}, "Ag8": {"Vzz_1e21_V_per_m2": -2.3, "asymmetry": 0.03}, "Au1": {"Vzz_1e21_V_per_m2": 4.6, "asymmetry": 0.88, "isotope": "197Au", "quadrupole_coupling_size_MHz": 60.8, "highest_NQR_line_MHz": 34.1}, "Au2": {"Vzz_1e21_V_per_m2": 3.95, "asymmetry": 0.99, "isotope": "197Au", "quadrupole_coupling_size_MHz": 52.3, "highest_NQR_line_MHz": 30.1}, "Au3": {"Vzz_1e21_V_per_m2": -4.4, "asymmetry": 0.09, "isotope": "197Au", "quadrupole_coupling_size_MHz": 58.2, "highest_NQR_line_MHz": 29.2}, "Au4": {"Vzz_1e21_V_per_m2": -13.2, "asymmetry": 0.3, "isotope": "197Au", "quadrupole_coupling_size_MHz": 175, "highest_NQR_line_MHz": 88.6}, "Bi": {"Vzz_1e21_V_per_m2": 18.1, "asymmetry": 0.03, "Vzz_axis": "along b", "isotope": "209Bi", "quadrupole_coupling_size_MHz": 185, "highest_NQR_line_MHz": 30.8}}}, "structure": {"cell": {"a": 2.957, "b": 4.675, "c": 17.957}, "sites": [["Ag", "1a", 0, 0, 0], ["Ag", "1a", 0, 0, 0.2764], ["Ag", "1b", 0, 0.5, 0.0875], ["Ag", "1b", 0, 0.5, 0.6523], ["Ag", "1c", 0.5, 0, 0.4162], ["Ag", "1c", 0.5, 0, 0.6916], ["Ag", "1d", 0.5, 0.5, 0.2296], ["Ag", "1d", 0.5, 0.5, 0.5102], ["Au", "1a", 0, 0, 0.5557], ["Au", "1b", 0, 0.5, 0.3692], ["Au", "1c", 0.5, 0, 0.1378], ["Au", "1d", 0.5, 0.5, 0.9403], ["Bi", "1a", 0, 0, 0.8378]], "relaxed_in": "r²SCAN", "starting_structure": "a calculated one from the Alexandria database"}, "ground_state": {"method": "r²SCAN", "program": "dft", "energy_above_hull_meV_per_atom": 83, "magnetic_order": "none"}, "notes_on_the_results": {"notes": ["The gradients are for atoms at rest. Vzz is the tensor's principal value of largest size. A coupling is the size of eQVzz/h, for the isotope's tabulated quadrupole moment Q (Stone, IAEA, INDC(NDS)-0833, 2021, and for Bi arXiv:2503.19488). A site's number counts its element's sites in the structure's order.", "In 10²¹ V/m², Vzz comes out as +0.98 (asymmetry 0.90) at Ag5. That isn't given as a value, since it changes much with the k-points.", "At Bi, a coarser mesh of k-points changes the gradient by 11%.", "By Löwdin's projections in the DFT code, Bi's p orbital along the axis of Vzz holds 1.17 electrons, and the two across it 1.11 each on average. These counts move charge from anions to cations, so they compare only between sites with like neighbours, and to about 0.03 electron. In our tests an imbalance of under 0.2 electron followed the gradient poorly.", "The gradient at Au1, Au2, Au3 and Au4 is less sure than the known error says. Those of linear gold(I) were 11 to 38% too small, and those of square-planar gold(III) up to 1.9 mm/s off, most of all where the measured one is near zero.", "At Ag1, Ag2, Ag3, Ag4, Ag6, Ag7, Ag8, Au1, Au2, Au3 and Au4, a coarser mesh of k-points may change the gradient by up to a quarter, or by 0.04 × 10²¹ V/m² where it is small.", "Where the asymmetry is near 1, Vzz's sign and axis say little."]}, "run_times": {"this_property": ["r²SCAN single point with electric field gradients (13 atoms, 756 k-points): 8.7 min on 4 vCPUs (Intel Xeon).", "r²SCAN single point with electric field gradients on a coarser k-mesh as a check (13 atoms, 336 k-points): 1.9 min on 4 vCPUs (Intel Xeon).", "r²SCAN single point (13 atoms, 336 k-points): 29 s on 16 vCPUs (Intel Xeon).", "Together these used 50 vCPU-minutes."]}}